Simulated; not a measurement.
{"film": "amorphous Si₄O₅N₂", "gas": "CH₄", "method": "Plane-wave PAW DFT in VASP 6.6.1, at Γ, in fixed periodic cells with one neutral molecule or atom of the gas. The learned potential PET-MAD-S 1.6, with D3, proposed the sites and paths, and chose the optimiser's steps. Any structure here was then relaxed on r²SCAN+rVV10's own forces, with a cutoff of 400 eV and VASP's standard PAW datasets for most non-metals. Those settings also gave the vibrations, and leave multiple bonds such as N₂'s about 1% too long. Energies are single points at those structures, with more accurate datasets and a cutoff of 600 eV, in r²SCAN+rVV10, rev-vdW-DF2, PBE0-D3(BJ) and r²SCAN. The last lacks long-range dispersion, and any of them may prefer another site or path than the first's. Spin is assumed to be absent. Energies have no zero-point or thermal term, unless they say so.", "cells": "The film is modelled by 6 periodic cells, with no surface, which were chosen from 32 for a low energy, a wide gap and few dangling bonds. First learned NEP potentials quenched them from the melt at a median of about 4 K/ps and a chosen density, with springs against gas molecules, and the learned PET-MAD-S 1.6 annealed those. r²SCAN, in an earlier build of our DFT code, then aged each by keeping whichever of over 100 local disturbances lowered it, and r²SCAN+rVV10 relaxed it to zero stress. This case tried 5 of them, with their atoms relaxed again in VASP.", "check_against_measurements": "This case has no verdict of its own. r²SCAN+rVV10's medians, with zero-point energy, were compared with measurements by marks that were set beforehand. Plain, melt-quenched amorphous SiO₂ passes, against silica glass. For He, Ne, H₂, O₂, Ar and N₂ the barriers to diffusion are off by 0.11 eV (14%) on average, and the permeabilities, at 200 to 1,000 °C, by a factor of 5. With Kr too, the permeabilities' activation energies are off by 0.16 eV (19%). Ar's barriers are too high, and O₂'s and N₂'s too low. SiO₂ of ordinary density that was built by bond switching is too open: its permeabilities are about 30 times too high, and their activation energies just miss their mark of 25%. A looser set of four barriers to diffusion, whose real films may differ from these cells, is off by 44%, and misses its mark of 35%. He's in amorphous ZrSiO₄ is within 1%, and water's is too low by under 10% in SiO₂ and by about a quarter in porous SiCOH, but H₂'s in hydrogenated carbon is six times too high. Against membranes that probably have pores or defects, with no mark, the activation energies of He and H₂ in SiC:H are six to eight times too high, and in the most methylated SiCOH, He's is about 20% too high and CO₂'s a third of the measured one. So a deposited film may pass a gas far more easily than these cells do.", "known_errors": "These are of the barrier to permeation in r²SCAN+rVV10, with percentages of the values' mean size. A case's cells scatter by 0.42 eV (37%) on average, as a standard deviation, so a median of five is itself rough. In cells of 22 films, nearly all of light elements, eight k-points or single points in a second code (our DFT code) each moved it by under 0.01 eV (under 1%) on average. Relaxing at the final settings moved it by 0.02 eV (1%), mostly through one cell that fell by a fifth. In the learned potential, eight copies of the cell with one molecule lowered it by 0.04 eV (3%) on average, and by up to 0.12 eV, in the 20 that converged. A harder search from another seed gave the same value, to 0.03 eV, in 24 of 28 cells, a lower one in two, a higher one in one, and no path in one. ", "film_alone": {"atoms_in_a_cell": {"N": 20, "O": 50, "Si": 40}, "density_g_per_cm3": 2.5, "median_gap_at_Γ_eV": {"r²SCAN+rVV10": 4.25, "rev-vdW-DF2": 3.69, "PBE0-D3(BJ)": 6.07, "r²SCAN": 4.33}}, "definitions": "A cell's path is the lowest that was found on which the gas can go on without end, in any one direction, through the periodic film. A window is a narrow place between two voids, and a top is a maximum of the energy along a path. The barrier to permeation is the highest top's energy minus the free gas's, and is negative where the whole path lies below that. The barrier to diffusion is that top's energy minus the cell's lowest site's, for a gas that has come to equilibrium among the sites. The gas has to stay whole, with no new covalent bond, though it may bind to a metal's ion, and H₂O, NH₃, HF and H₂ to any cation. Nothing here includes pinholes, cracks, grain boundaries, pores wider than a cell or transport after a reaction, any of which can carry far more in a real film. The potential searched the windows, dropping any hop in which the gas reacts, and it alone shows that a path joins up. DFT converged those of its tops that could be the highest, and their rivals, and then relaxed to both sides of the highest. A ring is a loop of the film's bonds at that top. The gas is followed in straight lines from the top to the minima on both sides, and may cross the smallest ring well before or after the top, which counts only if that ring is still whole. A larger ring is also named if one was found around the gas at the top. A top's lowest vibration is taken for the one along the path, and is left out. The gas's vibrations are harmonic, with the film held. One whose force constant is negative or under 0.05 eV/Å² is listed as soft, and is raised to that wherever it's used. The film's strain energy is that of its atoms as they stand, with the gas taken away, minus the relaxed film's. Two of the film's atoms count as bonded up to 0.33 Å beyond their covalent radii's sum, but not a metal to a metal, Si or Ge, nor two cations that only share an edge. A bond is listed as broken or made only if their distance also changes by more than 0.5 Å.", "cells_with_a_value": 5, "median_barrier_to_permeation_eV": {"r²SCAN+rVV10": 2.8, "rev-vdW-DF2": 2.79, "PBE0-D3(BJ)": 2.73, "r²SCAN": 3.13}, "methods_with_dispersion_agree_on_that": {"on_the_sign": true, "spread_eV": 0.07, "as_a_percent_of_r²SCAN+rVV10's": 2}, "median_barrier_to_diffusion_eV": {"r²SCAN+rVV10": 2.77, "rev-vdW-DF2": 2.77, "PBE0-D3(BJ)": 2.65, "r²SCAN": 2.79}, "r²SCAN+rVV10's_medians_with_the_gas's_zero-point_energy_eV": {"permeation": 3.0, "diffusion": 2.87}, "rough_permeability": {"about": "By transition-state theory at each cell's highest top alone: (kT/h) × (q_top/q_gas) × exp(−E/kT) × L²/(3V) ÷ RT. E is the barrier to permeation with no zero-point energy, L the path's repeat and V the cell's volume. q_top is the partition function of the gas's vibrations there, less the lowest, and q_gas the free ideal gas's in a unit volume, both from the bottoms of their wells. Every method takes r²SCAN+rVV10's vibrations. For a dilute gas, the flux through a film is this times the difference in pressure, divided by the thickness. It leaves out other paths and tops, tunnelling, the film's own motion and any change in the film on heating. It's therefore uncertain by a power of ten at best, and by many where the barrier is high, the film is cold or the cells differ.", "median_log10_of_mol_per_m_s_Pa": {"25 °C": {"r²SCAN+rVV10": -65.3, "rev-vdW-DF2": -65.1, "PBE0-D3(BJ)": -64.6, "r²SCAN": -70.9}, "200 °C": {"r²SCAN+rVV10": -46.8, "rev-vdW-DF2": -46.7, "PBE0-D3(BJ)": -46.6, "r²SCAN": -50.3}, "400 °C": {"r²SCAN+rVV10": -37.4, "rev-vdW-DF2": -37.3, "PBE0-D3(BJ)": -37.2, "r²SCAN": -39.9}, "900 °C": {"r²SCAN+rVV10": -27.8, "rev-vdW-DF2": -27.7, "PBE0-D3(BJ)": -27.7, "r²SCAN": -29.2}}, "r²SCAN+rVV10's_in_each_cell": {"25 °C": [-65.3, -66.8, -57.0, -74.8, -44.8], "200 °C": [-46.8, -48.0, -41.6, -53.0, -33.9], "400 °C": [-37.4, -38.4, -33.7, -42.0, -28.4], "900 °C": [-27.8, -28.6, -25.6, -30.7, -22.6]}}, "by_cell": {"cell 1": {"search": "The potential tried 71 windows and relaxed 21 hops among 24 sites, in 21,621 force calls. The path repeats after 19.6 Å. DFT was run at 1 of its 6 tops, and at 0 of rival paths.", "highest_top": {"energy_above_the_free_gas_eV": {"r²SCAN+rVV10": 2.8, "rev-vdW-DF2": 2.79, "PBE0-D3(BJ)": 2.78, "r²SCAN": 3.13}, "r²SCAN+rVV10": {"it_is": "a converged saddle", "zero-point_energy_above_the_free_gas's_eV": 0.19, "gas's_wavenumbers_per_cm": [280, 370, 440, 540, 690, 1300, 1340, 1430, 1520, 1650, 3130, 3240, 3310, 3360], "gas's_bonds_Å": [1.07, 1.071, 1.073, 1.083], "nearest_contacts_Å": "H···N 2.04, H···Si 2.07, H···O 2.15, H···O 2.20, H···O 2.21, H···Si 2.21", "gas's_Bader_charge": -0.01, "from_its_centre_to_the_untouched_film's_nearest_atom_Å": 1.97, "film's_largest_move_Å": "O 0.65", "film's_strain_energy_eV": 1.04, "film's_bonds_changed": "none", "gas's_atoms_from_its_centre_Å": "C 0.00 0.01 0.00; H 0.89 0.59 0.00; H -0.41 -0.18 -0.97; H -0.70 0.53 0.63; H 0.23 -1.01 0.30", "film's_atoms_within_4_Å_of_that_centre": "O 1.77 -0.51 1.80; O 1.05 0.96 -2.17; O -0.99 -0.66 2.40; O -2.65 -0.47 0.09; Si -0.51 1.34 -2.38; O -1.22 2.23 -1.20; Si 0.52 -1.29 2.47; O 2.90 -0.44 -0.57; Si -2.33 -1.12 1.56; N -1.63 0.00 -2.59; Si 2.59 0.79 -1.64; O 0.50 -2.75 1.76; Si -2.97 -0.16 -1.49; Si 3.20 -0.46 1.04; N -2.12 -2.80 1.29; N 3.13 2.22 -0.85; Si -0.65 -3.72 1.15"}}, "barrier_to_diffusion_eV": {"r²SCAN+rVV10": 3.12, "rev-vdW-DF2": 3.06, "PBE0-D3(BJ)": 3.1, "r²SCAN": 3.17}, "the_step_across_that_top_in_r²SCAN+rVV10": {"gas's_move_Å": 7.5, "film's_largest_move_Å": 0.2, "smallest_ring_found_that_the_gas_passes_through": "Si₆NO₅", "top_above_the_minima_on_its_two_sides,_at_the_relaxations'_settings_eV": [3.13, 2.6]}}, "cell 2": {"search": "The potential tried 73 windows and relaxed 43 hops among 28 sites, in 36,910 force calls. The path repeats after 11.6 Å. DFT was run at 3 of its 8 tops, and at 1 of rival paths.", "highest_top": {"energy_above_the_free_gas_eV": {"r²SCAN+rVV10": 2.86, "rev-vdW-DF2": 2.96, "PBE0-D3(BJ)": 2.73, "r²SCAN": 3.19}, "r²SCAN+rVV10": {"it_is": "a converged saddle", "zero-point_energy_above_the_free_gas's_eV": 0.19, "gas's_wavenumbers_per_cm": [330, 400, 470, 520, 850, 1340, 1370, 1390, 1570, 1600, 3070, 3190, 3210, 3290], "gas's_bonds_Å": [1.073, 1.077, 1.082, 1.087], "nearest_contacts_Å": "H···N 2.05, H···O 2.14, H···O 2.29, H···O 2.30, H···O 2.36, H···Si 2.44", "gas's_Bader_charge": 0.0, "from_its_centre_to_the_untouched_film's_nearest_atom_Å": 1.94, "film's_largest_move_Å": "O 0.61", "film's_strain_energy_eV": 1.27, "film's_bonds_changed": "none", "gas's_atoms_from_its_centre_Å": "C 0.00 0.00 0.00; H 0.27 0.87 -0.57; H -0.56 0.27 0.88; H 0.91 -0.49 0.34; H -0.59 -0.64 -0.65", "film's_atoms_within_4_Å_of_that_centre": "O 1.04 -0.27 -2.21; N -0.42 2.31 0.86; O -0.71 -1.96 1.39; O 0.79 -2.55 -0.65; Si -1.66 2.42 -0.28; Si 1.66 -1.72 -1.77; O -2.77 1.29 0.01; Si 1.12 2.47 1.55; Si -0.38 -3.13 0.32; Si -1.92 -1.28 2.18; O -1.95 0.23 2.78; N 2.08 1.33 2.42; O -1.44 2.56 -1.86; Si -3.52 -0.16 -0.04; O -3.15 -1.23 1.13; N -3.16 -0.96 -1.50; Si 1.26 0.89 -3.34; O 3.21 -1.48 -1.36; Si -2.23 -2.44 -1.91; O -0.94 -2.27 -2.92; N 2.52 2.86 0.59"}}, "barrier_to_diffusion_eV": {"r²SCAN+rVV10": 2.77, "rev-vdW-DF2": 2.77, "PBE0-D3(BJ)": 2.65, "r²SCAN": 2.79}, "the_step_across_that_top_in_r²SCAN+rVV10": {"gas's_move_Å": 3.6, "film's_largest_move_Å": 0.5, "smallest_ring_found_that_the_gas_passes_through": "Si₉N₂O₇", "top_above_the_minima_on_its_two_sides,_at_the_relaxations'_settings_eV": [2.23, 0.35]}}, "cell 3": {"search": "The potential tried 71 windows and relaxed 19 hops among 27 sites, in 20,794 force calls. The path repeats after 15.9 Å. DFT was run at 1 of its 4 tops, and at 1 of rival paths.", "highest_top": {"energy_above_the_free_gas_eV": {"r²SCAN+rVV10": 2.32, "rev-vdW-DF2": 2.4, "PBE0-D3(BJ)": 2.23, "r²SCAN": 2.65}, "r²SCAN+rVV10": {"it_is": "a converged saddle", "zero-point_energy_above_the_free_gas's_eV": 0.17, "gas's_wavenumbers_per_cm": [220, 410, 440, 450, 560, 1330, 1340, 1370, 1570, 1590, 3030, 3180, 3380, 3460], "gas's_bonds_Å": [1.06, 1.065, 1.083, 1.093], "nearest_contacts_Å": "H···O 1.89, H···N 2.03, H···O 2.13, H···N 2.28, H···O 2.29, H···Si 2.35", "gas's_Bader_charge": -0.02, "from_its_centre_to_the_untouched_film's_nearest_atom_Å": 1.97, "film's_largest_move_Å": "O 0.73", "film's_strain_energy_eV": 0.87, "film's_bonds_changed": "none", "gas's_atoms_from_its_centre_Å": "C 0.00 0.00 -0.01; H -0.60 0.21 0.85; H -0.43 0.50 -0.87; H 0.04 -1.08 -0.11; H 0.99 0.33 0.20", "film's_atoms_within_4_Å_of_that_centre": "O 1.93 0.69 -1.68; Si 1.40 -0.73 -2.21; N -2.55 -0.84 -0.51; N -0.25 -1.24 -2.52; N 2.30 -0.23 1.64; O -1.83 -0.19 2.22; N 0.13 1.77 2.33; Si -1.69 -1.82 -1.73; Si -2.56 -1.17 1.18; O 1.76 2.49 0.28; O 2.19 -1.81 -1.30; Si 1.34 0.69 2.84; Si -1.42 1.26 2.77; Si 0.64 3.04 1.33; Si 2.55 2.01 -1.04; O -2.80 1.93 -0.42; O -1.89 -2.61 1.46; Si -3.41 0.55 -1.04; N -0.74 3.65 0.49; O -1.61 -3.27 -1.00; Si 2.65 -1.80 2.20; N 0.60 -0.36 3.83; Si -2.37 3.05 0.68; O -2.44 2.34 2.12"}}, "barrier_to_diffusion_eV": {"r²SCAN+rVV10": 2.64, "rev-vdW-DF2": 2.66, "PBE0-D3(BJ)": 2.55, "r²SCAN": 2.67}, "the_step_across_that_top_in_r²SCAN+rVV10": {"gas's_move_Å": 5.7, "film's_largest_move_Å": 0.5, "smallest_ring_found_that_the_gas_passes_through": "Si₆N₃O₃", "top_above_the_minima_on_its_two_sides,_at_the_relaxations'_settings_eV": [1.06, 2.02]}}, "cell 4": {"search": "The potential tried 71 windows and relaxed 28 hops among 19 sites, in 26,484 force calls. The path repeats after 11.6 Å. DFT was run at 2 of its 6 tops, and at 0 of rival paths.", "highest_top": {"energy_above_the_free_gas_eV": {"r²SCAN+rVV10": 3.33, "rev-vdW-DF2": 3.39, "PBE0-D3(BJ)": 3.2, "r²SCAN": 3.65}, "r²SCAN+rVV10": {"it_is": "a converged saddle", "zero-point_energy_above_the_free_gas's_eV": 0.19, "gas's_wavenumbers_per_cm": [310, 480, 570, 640, 740, 1220, 1340, 1440, 1510, 1600, 2950, 3110, 3290, 3420], "gas's_bonds_Å": [1.064, 1.068, 1.09, 1.097], "nearest_contacts_Å": "H···O 1.82, H···O 1.99, H···Si 2.00, H···O 2.19, H···O 2.22, H···Si 2.23", "gas's_Bader_charge": 0.0, "from_its_centre_to_the_untouched_film's_nearest_atom_Å": 2.07, "film's_largest_move_Å": "O 0.41", "film's_strain_energy_eV": 1.23, "film's_bonds_changed": "none", "gas's_atoms_from_its_centre_Å": "C 0.00 0.00 0.01; H 0.00 -0.33 -1.01; H -0.80 -0.35 0.61; H -0.11 1.07 -0.20; H 0.89 -0.38 0.51", "film's_atoms_within_4_Å_of_that_centre": "Si 1.49 1.53 0.92; O 2.17 1.04 -0.57; N -0.03 1.41 2.06; O -2.30 -1.50 -0.04; O 1.93 -1.58 -1.19; O -2.48 1.10 0.60; O -0.76 -1.35 -2.32; Si -1.55 2.08 1.50; Si 0.63 -2.28 -1.89; Si -1.75 -2.23 -1.35; Si 2.98 -0.24 -1.17; Si -3.23 -0.34 0.55; N -0.39 -3.19 -0.81; O 2.70 1.08 1.87; O 1.54 3.14 0.78; O -1.01 3.42 0.76; O -0.61 -0.74 3.58; Si -0.05 0.80 3.65; O -2.23 2.74 -1.43"}}, "barrier_to_diffusion_eV": {"r²SCAN+rVV10": 3.34, "rev-vdW-DF2": 3.28, "PBE0-D3(BJ)": 3.21, "r²SCAN": 3.33}, "the_step_across_that_top_in_r²SCAN+rVV10": {"gas's_move_Å": 4.8, "film's_largest_move_Å": 0.4, "smallest_ring_found_that_the_gas_passes_through": "Si₆NO₅", "top_above_the_minima_on_its_two_sides,_at_the_relaxations'_settings_eV": [2.41, 3.27]}}, "cell 5": {"search": "The potential tried 71 windows and relaxed 18 hops among 16 sites, in 19,559 force calls. The path repeats after 11.4 Å. DFT was run at 2 of its 6 tops, and at 1 of rival paths.", "highest_top": {"energy_above_the_free_gas_eV": {"r²SCAN+rVV10": 1.61, "rev-vdW-DF2": 1.69, "PBE0-D3(BJ)": 1.55, "r²SCAN": 1.93}, "r²SCAN+rVV10": {"it_is": "a converged saddle", "zero-point_energy_above_the_free_gas's_eV": 0.14, "gas's_wavenumbers_per_cm": [250, 280, 400, 440, 560, 1300, 1340, 1350, 1540, 1550, 3050, 3140, 3200, 3450], "gas's_bonds_Å": [1.061, 1.084, 1.088, 1.09], "nearest_contacts_Å": "H···O 2.10, H···N 2.19, H···O 2.30, H···Si 2.31, H···O 2.33, H···Si 2.52", "gas's_Bader_charge": -0.01, "from_its_centre_to_the_untouched_film's_nearest_atom_Å": 1.9, "film's_largest_move_Å": "O 0.74", "film's_strain_energy_eV": 0.72, "film's_bonds_changed": "none", "gas's_atoms_from_its_centre_Å": "C 0.00 0.00 0.00; H -0.03 -0.98 -0.46; H -1.00 0.23 0.38; H 0.31 0.78 -0.69; H 0.72 -0.05 0.77", "film's_atoms_within_4_Å_of_that_centre": "O -1.43 0.01 -1.99; O 2.56 -0.70 -0.51; N 0.33 1.31 2.44; O 0.90 -1.34 2.42; O 1.16 -0.94 -2.68; Si -0.44 -0.93 -2.94; Si 1.42 0.09 2.98; Si -1.22 0.84 3.00; N -1.54 -0.88 3.03; O 1.88 2.89 0.72; N 0.10 -3.52 -0.24; Si 2.65 -1.04 -2.10; Si 0.74 2.89 1.93; Si -1.45 1.31 -2.98; Si 3.52 -0.07 0.61; O -2.33 2.84 -0.11; N 2.93 0.33 2.22; Si -0.37 -2.16 3.01; O -0.88 -2.47 -2.73; N -2.61 1.71 2.44; O -0.45 2.62 -2.94"}}, "barrier_to_diffusion_eV": {"r²SCAN+rVV10": 1.71, "rev-vdW-DF2": 1.68, "PBE0-D3(BJ)": 1.65, "r²SCAN": 1.71}, "the_step_across_that_top_in_r²SCAN+rVV10": {"gas's_move_Å": 6.7, "film's_largest_move_Å": 0.1, "smallest_ring_found_that_the_gas_passes_through": "Si₈N₃O₅", "top_above_the_minima_on_its_two_sides,_at_the_relaxations'_settings_eV": [1.55, 1.72]}}}, "run_times": ["r²SCAN+rVV10 relaxation and vibrations of the free gas, in VASP (5 atoms): 632 s on 16 vCPUs (Intel Xeon).", "single points in r²SCAN+rVV10, then rev-vdW-DF2, then r²SCAN, then PBE0-D3(BJ), in VASP, 16 runs (5 to 115 atoms): 166 to 1,694 s each on 16 vCPUs (AMD EPYC, Intel Xeon).", "r²SCAN+rVV10 relaxation of the film alone, in VASP, 10 runs (110 atoms): 214 to 497 s each on 16 vCPUs (AMD EPYC, Intel Xeon).", "the search for sites and paths with the learned potential PET-MAD-S 1.6, 5 runs (115 atoms): 3,515 to 6,678 s each on 16 vCPUs (AMD EPYC).", "r²SCAN+rVV10 relaxation of the gas at a site, in VASP, 15 runs (115 atoms): 133 to 596 s each on 16 vCPUs (AMD EPYC, Intel Xeon).", "r²SCAN+rVV10 search for the saddle at a top, in VASP, 12 runs (115 atoms): 341 to 715 s each on 16 vCPUs (AMD EPYC, Intel Xeon).", "r²SCAN+rVV10 relaxations from both sides of the highest top, in VASP, 5 runs (115 atoms): 1,147 to 3,176 s each on 16 vCPUs (AMD EPYC, Intel Xeon).", "single points in r²SCAN+rVV10, in VASP, 10 runs (110 atoms): 200 to 328 s each on 16 vCPUs (AMD EPYC, Intel Xeon).", "r²SCAN+rVV10 vibrations of the gas in the held film, in VASP, 10 runs (115 atoms): 1,122 to 1,968 s each on 16 vCPUs (AMD EPYC, Intel Xeon)."]}